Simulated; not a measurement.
{"formula": "Na2Ag3Cl8", "space_group": "C2/m", "property": "lattice thermal conductivity", "of": {"temperature_K": 600}, "method": {"name": "the phonons' Boltzmann equation with three-phonon, four-phonon and isotope scattering but none by electrons or spins, and wave-like tunnelling between branches, on forces from r²SCAN+rVV10", "program": "The DFT code, phono3py 4.13 and FourPhonon 1.3, with our own scripts for the force constants", "known_error": "In our tests near 300 K, some in PBEsol, crystals that were too anharmonic for this method or had imaginary modes came out at 0.3 to 4 times the measured value."}, "notes": ["The crystal is taken as perfectly ordered, and any mixing of its elements on one kind of site, as in a solid solution, would usually lower the conductivity, and greatly if their masses differ widely.", "An element's sites are numbered in the order in which the structure lists them.", "The supercells' electrons are smeared by 0.2 eV, which weakens any anomaly that comes from the Fermi surface.", "Wavevectors q are in the reciprocal axes of the conventional cell.", "The remaining notes are on the crystal's structure and ground state.", "Without a U, r²SCAN+rVV10 can turn an insulating oxide or halide with moments into a metal.", "r²SCAN+rVV10 can give a metal moments that are too large, or that the real one lacks, and can choose the wrong order."], "caution": "Some of these results are doubtful; see the notes after them.", "values": {"conductivity_W_per_m_K": null}, "structure": {"cell": {"a": 13.396, "b": 7.166, "c": 6.941, "beta": 104.85}, "sites": [["Na", "4i", 0.2623, 0, 0.8308], ["Ag", "2a", 0, 0, 0], ["Ag", "4h", 0, 0.2527, 0.5], ["Cl", "4i", 0.1182, 0, 0.4425], ["Cl", "4i", 0.3782, 0, 0.5434], ["Cl", "8j", 0.1124, 0.2368, 0.9245]], "relaxed_in": "r²SCAN+rVV10", "starting_structure": "a calculated one from the Alexandria database"}, "ground_state": {"method": "r²SCAN+rVV10", "program": "dft", "energy_above_hull_meV_per_atom": 39, "magnetic_order": "antiferromagnetic", "kind_of_order_is_decided_in_this_method": false}, "notes_on_the_results": {"notes": ["The conductivity isn't settled, since in displacements as large as thermal motion's at 600 K the cubic forces are 42.6% of the harmonic ones, and we trust force constants of the lattice at rest only up to 30%. The fitted force constants give no imaginary phonon.", "Its phonons' widths are on average 21.6% of their frequencies, counting none as over 100%, where we trust this perturbation theory only up to 8%. Without four-phonon scattering, whose calculated rates are unsure once they are so high, the mean width would be 12.6%. The solution itself came to 0.50 W/(m K), as a mean over directions. That and the figures below may be far off, and count as no values. In our tests, crystals that were too anharmonic mostly came out at 0.4 to 0.9 times their measured conductivities, but CuI at 4 times. The force constants were fitted to the forces in 54 randomly displaced supercells, without the long-range forces of Born charges, which need a gap.", "By direction, the solution came to 0.54 W/(m K) along a, 0.67 along b and 0.31 along c, and its principal values are 0.27, 0.54 and 0.67. The lowest lies 8° from the normal to a and b.", "The forces are those of the antiferromagnetic state that was calculated, at 0 K. Heat that the spins carry is left out, and so is their scattering of phonons. That scattering would lower the lattice's part, above all where the spins are disordered. In r²SCAN+rVV10 the crystal has no gap, or one of under 0.1 eV. Heat that electrons carry, which is most of a good metal's, is left out, and so is their scattering of phonons. In our test, InAs, InSb and black phosphorus, whose calculated gaps are under 0.1 eV, came within 13% of their measured conductivities. Cu, TiC and θ-TaN came within 15% of the lattice's part in published calculations that have that scattering, but W was 4 times as high. Al was about 2 to 3.5 times as high as published even without it. TiN, HfN, TaC and NbC, which were checked for their high values, were 4 to 9 times as high as published lattice parts.", "The heat capacity is 1.65 MJ/(m³ K). In displacements as large as classical thermal motion's, the cubic forces are 43% of the harmonic ones. The strongest bonds set that figure, which says little of a loosely held atom. Over all the modes, most of which carry little heat, the phonons' widths are on average 21.6% of their frequencies, and would be 12.6% without four-phonon scattering. Four-phonon collisions make 29% of the scattering of those that carry the heat.", "Half of the heat is carried by phonons below 28 cm⁻¹, and nine tenths below 110, in a spectrum that reaches 294. Half is carried by free paths of over 4.3 nm, in modes that hold 1.2% of the heat capacity. Half is carried by phonons that are faster than 1.5 km/s, and half by those that live longer than 2.1 ps. These medians follow whichever modes still carry the heat, so more scattering can raise them. Those figures are of the mean over directions. In the worst one, half of the heat is carried by modes that hold 0.30% of the heat capacity, and the carriers' velocities have a median component that way of 0.94 km/s, and their lifetimes a median of 3.7 ps. In the best, those are 0.97%, 1.4 km/s and 1.9 ps.", "By frequency, in steps of 20 cm⁻¹ from zero, the shares of the heat are 25, 46, 15, 3, 1, 1, 2, 2, 1 and 1%, with 4% above 200. By branch, counted from the lowest at each wavevector, the first 6 carry 23, 28, 23, 4, 4 and 3%, and the other 33 together 15%.", "These are the 8 modes with the largest shares of the heat on this mesh of 630 wavevectors, each with its number of equivalent wavevectors, its frequency, speed and lifetime, and their joint share: branch 3 at q = (1/5, 0, 0), ×2, 19 cm⁻¹, 3.6 km/s, 9.0 ps, 2.8%; branch 2 at q = (1/5, 1/7, 0), ×4, 16 cm⁻¹, 2.1 km/s, 9.9 ps, 2.3%; branch 1 at q = (0, 0, 1/9), ×2, 7 cm⁻¹, 1.2 km/s, 46 ps, 1.7%; branch 3 at q = (0, 1/7, 1/9), ×4, 26 cm⁻¹, 2.8 km/s, 3.7 ps, 1.6%; branch 2 at q = (0, 1/7, 0), ×2, 8 cm⁻¹, 1.3 km/s, 26 ps, 1.6%; branch 3 at q = (0, 1/7, 0), ×2, 22 cm⁻¹, 3.1 km/s, 4.4 ps, 1.5%; branch 3 at q = (0, 0, 1/9), ×2, 16 cm⁻¹, 2.8 km/s, 6.4 ps, 1.4%; branch 3 at q = (1/5, 0, −1/9), ×2, 21 cm⁻¹, 3.2 km/s, 5.2 ps, 1.4%. The modes nearest Γ also stand for the longer waves that the mesh misses, so their shares, and those of the lowest frequencies, depend on the mesh. The four-phonon rates are sampled at random, so the lifetime and share of a mode that is scattered mostly that way can be far off.", "It would be 24% higher without four-phonon scattering, the same with one isotope of each element, and the same by relaxation times, which treat every collision as resisting the flow. Tunnelling between modes gives 48% of it, or 0.24 W/(m K), which is left out of the shares of the heat above. Our own correction for the longest sound waves, which phono3py's mesh samples poorly, gives 6% of the conductivity. In grains of 100 nm, whose walls scatter every phonon, it is 0.48 W/(m K), or 96% as much. That includes 0.24 W/(m K) of tunnelling, which was calculated again with the walls' scattering added to the modes' widths. Of the heat in those grains, tunnelling aside, half is carried below 29 cm⁻¹ and nine tenths below 121, and the lowest three branches carry 72%. With tunnelling, the conductivity within such a grain is 0.52 W/(m K) along a, 0.65 along b and 0.30 along c. Tunnelling isn't calculated again for the mean values without four-phonon scattering and with one isotope of each element, but is held at 0.24 W/(m K).", "By the fitted force constants, the lowest optical mode at Γ is 38 cm⁻¹, moving the atoms mostly along b, with 51% of its kinetic energy on Ag (30% on Ag2 and 21% on Ag1) and 40% on Cl (24% on Cl3); and the lowest mode of the waves that double the cell, at the zone-boundary point q = (1, 0, 0), is 13 cm⁻¹, moving the atoms mostly along b, with 59% of its kinetic energy on Ag (56% on Ag2) and 41% on Cl (18% on Cl1 and 18% on Cl2). Under 40 cm⁻¹ the fit can be off by tens of cm⁻¹, and can hide a weak instability. A mode can be low because its atoms are heavy, so these shares needn't show which atom is held most loosely.", "At 600 K its phonons are strongly damped. Heat then also shifts their frequencies, which is left out, and can change the value by a third or more.", "In its harmonic spectrum, by frozen waves, a mode at Γ or on the zone's boundary is too soft, beside the calculation's noise, to be sure of its frequency or that it's real.", "The remaining notes are on the crystal's structure and ground state.", "The magnetic order is undecided, since the lowest states are too close to rank with confidence."]}, "run_times": {"this_property": ["Drawing of randomly displaced supercells: 2 s on 4 vCPUs (AMD EPYC).", "r²SCAN+rVV10 single point, 58 runs (spin-polarised): from 88 s (78 atoms, 12 k-points) to 10 min (130 atoms, 15 k-points) on 16 vCPUs (Intel Xeon), summing to 4.5 h.", "phono3py and FourPhonon, phonon Boltzmann transport with three-phonon scattering and randomly sampled four-phonon processes, after a fit of force constants to given forces (13 atoms, 630 three-phonon q-points): 5.2 min on 16 vCPUs (AMD EPYC).", "Together these used 73 vCPU-hours."]}}